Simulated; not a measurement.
{"formula": "Ca", "space_group": "Fm-3m", "property": "relaxed structure and ground state", "method": {"name": "AM05", "program": "VASP 6.6.1", "in_general": "The crystal is relaxed with density functional theory in VASP, a plane-wave PAW code, using AM05, a GGA functional, with spin. DFT starts from a learned potential's guess (PET-MAD or PET-OMat) where that lies near the starting structure, and from the starting structure too where the guess goes far. A few collinear magnetic orders are tried wherever a moment survives, and the relaxation keeps the starting symmetry unless such an order lowers it. All this is at 0 K, for perfectly ordered crystals, without zero-point energy, spin–orbit coupling, a Hubbard U or long-range dispersion forces. VASP gives the energies, forces and stresses, and our own optimiser moves the atoms and the cell, with the stress corrected for the finite cutoff."}, "values": {"volume_Å3_per_atom": 41.25, "density_g_per_cm3": 1.61, "formation_energy_eV_per_atom": 0.0, "band_gap_eV": 0.0, "magnetic_order": "none"}, "structure": {"cell": {"a": 5.485}, "sites": [["Ca", "4a", 0, 0, 0]], "relaxed_in": "AM05", "starting_structure": "a measured one from the Crystallography Open Database", "before_relaxation": {"space_group": "Fm-3m", "cell": {"a": 5.588}, "sites": [["Ca", "4a", 0, 0, 0]]}}, "measured": ["Measured at 299 K: a = 5.588 Å (Bernstein and Smith, Acta Crystallographica, 1959; COD 9011033). The relaxed volume is 5.4% smaller."], "notes_on_the_results": {"notes": ["Relaxed Ca: space group Fm-3m, 1 atom in the primitive cell, 41.25 Å³ per atom, 1.61 g/cm³", "Neighbours: Ca has 12 Ca at 3.88 Å [cuboctahedron].", "Formation energy: 0.000 eV per atom, from fcc Ca (space group Fm-3m).", "Magnetism: no moments survive from a start with parallel spins.", "Band gap (AM05): none, so it is a metal. The density of states at the Fermi level, averaged over about 0.1 eV, is 1.44 per eV per atom."]}, "run_times": {"this_calculation": ["VASP, AM05 single point (1 atom, 5×5×5 k-mesh, spin-polarised, light settings): 8 s on 16 vCPUs (AMD EPYC).", "The learned potential PET-OMat, finite-difference Hessian to precondition DFT's relaxation, 3 runs (1 atom): 7 to 8 s each on 4 vCPUs (AMD EPYC), summing to 23 s.", "VASP, AM05 relaxation, 3 runs (1 atom): from 23 s (14×14×14 k-mesh, 3 steps) to 1.9 min (6×6×6 k-mesh, 4 steps) on 16 vCPUs, summing to 2.7 min.", "VASP, AM05 single point with band energies (1 atom, 10×10×10 k-mesh, bands at 108 k-points): 9 s on 16 vCPUs (AMD EPYC).", "Together these used 50 vCPU-minutes."]}}